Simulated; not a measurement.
{"formula": "YSF", "space_group": "P4/nmm", "property": "point defect", "of": {"defect": "Br on S's site"}, "method": {"name": "r²SCAN supercell at one k-point, searched from several starting structures in PBEsol, corrected for its size, and set against HSE06's band edges", "program": "VASP 6.6.1, with our DFT code for the band edges and the permittivity, and pydefect 0.10.1 for the correction", "known_error": "Twenty donors' levels were 0.15 eV from measured ones on average, but the seven deeper than 0.1 eV were 0.4 off and the worst 1.4; formation energies were 0.5 eV off for Schottky and Frenkel pairs, nearly all in halides, and a like calculation of neutral oxygen vacancies was 0.8 eV off."}, "notes": ["Charges from +1 to −1 were calculated, in a supercell of 48 atoms whose images lie 10.2 Å apart. There, at one mean-value k-point, away from Γ, VASP relaxed ten defect structures with PBEsol, and then, with r²SCAN, the best at each charge that the defect held. A relaxation stops, often at its first step in the second functional, once it is predicted to gain under 4 meV more in the first or 8 meV in the second, and that gain is counted. One that runs out of steps may have up to 50 meV left. The size correction (after Kumagai and Oba) uses a static permittivity of 14.4 to 16.1 by axis.", "Only the nearest neighbours are listed, so longer bonds may be left out.", "The remaining notes are on the crystal's structure and ground state.", "The gap in r²SCAN is typically 20 to 30% too narrow, by our tests."], "caution": "Some of these results are doubtful; see the notes after them.", "values": {"host_band_gap_eV": 2.28, "stable_charges": [1, 0], "transition_levels": [{"charges": "+1/0", "above_valence_band_eV": 2.26, "below_conduction_band_eV": 0.02, "kind": "shallow donor"}], "formation_energy_with_fermi_level_at_valence_band_top_eV": {"+1": -1.93, "0": 0.33}, "formation_energy_with_fermi_level_in_mid_gap_eV": -0.79, "growth_for_these_energies": {"favours_the_defect": "most", "chemical_potentials_from_elements_at_0_K_eV": {"Br": -2.32, "S": -2.96}, "in_equilibrium_with": ["solid YF₃ from the Materials Project", "solid YBr₃ from the Materials Project", "solid Y₅S₆ from Alexandria"]}}, "structure": {"origin_choice": 2, "cell": {"a": 3.777, "c": 6.822}, "sites": [["Y", "2c", 0.25, 0.25, 0.227], ["S", "2c", 0.25, 0.25, 0.6457], ["F", "2a", 0.75, 0.25, 0]], "relaxed_in": "r²SCAN", "starting_structure": "a calculated one from the Materials Project"}, "ground_state": {"method": "r²SCAN", "program": "our DFT code", "energy_above_hull_meV_per_atom": 0, "magnetic_order": "none"}, "notes_on_the_results": {"notes": ["Aligned by the mean electrostatic potential, HSE06's valence-band top lies 0.38 eV below r²SCAN's, and its conduction-band bottom 0.12 eV above r²SCAN's, whose gap is 1.78 eV with the supercell's settings. Unless it is said below, a deep level stays put while those edges move, so its depth changes by that edge's shift.", "The level (+1/0) is shallow: no deeper state of its electron was found by a search that began in PBEsol, and a hydrogen-like model with a calculated band mass of 0.41 free-electron masses binds it by roughly 0.023 eV.", "At a charge of +1, it has 5 Y at 2.92 to 2.98 Å, 4 F at 3.06 Å and 4 S at 3.29 Å, where S had 5 Y at 2.81 to 2.86 Å, 4 F at 3.07 Å and 4 S at 3.33 Å.", "At a charge of −1 the extra electrons spread widely from each of the search's usual starting structures that settled in PBEsol, whose conduction band lies too low. So four distorted starting structures were relaxed again at a k-point where that band lies 0.84 eV higher. None gave a settled structure with those electrons localised in the gap. A DX centre isn't ruled out.", "Br₂ and F₂ are taken as no richer than at 1000 K and 1 bar, and all else is at 0 K. With the Fermi level less than 1.93 eV above the valence-band top its energy is below zero, so it would form until it had pushed the Fermi level back.", "The remaining notes are on the crystal's structure and ground state.", "Only estimates put some other structures of this formula higher, so one may still be lower. They rest partly on a stored DFT result in our DFT code's r²SCAN, and partly on a structure that a learned potential relaxed, and DFT didn't."]}, "run_times": {"this_property": ["Our DFT code, r²SCAN single point (6 atoms, 100 k-points): 4 s on 4 vCPUs (AMD EPYC).", "Our DFT code, HSE06 single point (6 atoms, 108 k-points): 10 s on 16 vCPUs (AMD EPYC).", "Our DFT code, r²SCAN single point with band energies (6 atoms, 216 k-points, bands at 4 k-points): 6 s on 4 vCPUs (AMD EPYC).", "Our DFT code, r²SCAN DFPT Γ-point phonons, permittivity and Born charges with their ground state (6 atoms, 150 k-points, further k-points of its own for the field's response): 30 s on 4 vCPUs (AMD EPYC).", "pydefect, finite-size charge corrections, 9 runs: 2 s each on 4 vCPUs, summing to 18 s.", "Its runs, timed or not, include those on the perfect crystal, and any on an element, but not those behind its hull of competing phases."]}}